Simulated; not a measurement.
{"formula": "EuFe4Al8", "space_group": "I4/mmm", "property": "magnetic moments under pressure", "method": {"name": "r²SCAN, from cells of slightly less and more volume with the shape and atoms relaxed, at 0 K", "program": "dft", "known_error": "In our tests of r²SCAN on three strongly magnetic metals, the net moment's fall with pressure was within 12% of the measured one in two of them, but three times too small in YFe₂, and in 29 crystals whose d ln m/d ln V was 1 or more, another meta-GGA found no magnetic order in half, and typically differed by a factor of two in the rest."}, "notes": ["The remaining notes are on the crystal's structure and ground state.", "r²SCAN puts Eu's filled 4f levels too high, which narrows the gap of a compound of divalent Eu or closes it, and its volume can be 5% too small. It also binds trivalent Eu too weakly, by about 0.6 eV for each Eu atom beyond its usual error, in our test against measurement.", "r²SCAN can give a metal moments that are too large, or that the real one lacks, and can choose the wrong order."], "values": {"log_moment_slope_with_log_volume": 0.97, "hydrostatic_bulk_modulus_GPa": 103}, "structure": {"cell": {"a": 8.8, "c": 5.015}, "sites": [["Eu", "2a", 0, 0, 0], ["Fe", "8f", 0.25, 0.25, 0.25], ["Al", "8i", 0.3421, 0, 0], ["Al", "8j", 0.2747, 0.5, 0]], "relaxed_in": "r²SCAN", "starting_structure": "a calculated one from the Materials Project"}, "ground_state": {"method": "r²SCAN", "program": "dft", "energy_above_hull_meV_per_atom": 0, "magnetic_order": "ferrimagnetic"}, "notes_on_the_results": {"notes": ["With 2% less and more volume (steps of 0.02 in ln V), and the shape and atoms relaxed, in the same magnetic order, the pressure changes by +2.19 and −1.93 GPa, which is a bulk modulus of 103 GPa. Each 1% of volume changes a by 0.33% and c by 0.34%.", "The integral of the spin density's size, which is 1.31 μB per atom, changes by −1.85% when squeezed and by +2.02% when stretched, so d ln m/d ln V is 0.97. The net moment changes by −0.234 and +0.264 μB per formula unit."]}, "run_times": {"this_property": ["r²SCAN relaxation in a fixed cell, 5 runs (13 atoms, 500 k-points, spin-polarised): from 18 s (2 steps) to 29 s (4 steps) on 16 vCPUs (AMD EPYC), summing to 1.9 min."]}}